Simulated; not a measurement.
{"case": "Bi in place of Si at the interface of C54-TiSi₂(010) on Si(001)", "method": "The results below are calculated by density functional theory, and not measured. Each follows the name of its functional. The learned potential PET-MAD relaxed 264 starting structures. From its lowest, undistorted sites and displacements of the best, r²SCAN in our DFT code (PAW, 500 eV, Gaussian smearing of 0.1 eV) relaxed 27 to 0.02 eV/Å on a shifted 3×3 k-mesh, and gave the listed sites' values on 5×5. The slab has a dipole correction. Its two ends are held, at the distance that PET-MAD's relaxation or else the clean cell gave, unless r²SCAN's stress across it was over 0.3 GPa and so reset that. HSE06, also in our DFT code, ran on the whole cell at r²SCAN's structures. Its value is its difference from r²SCAN on 3×3, added to r²SCAN's. Taking that on 2×2 instead moves the energies and shifts that are given by up to 0.05 eV. For 4 of HSE06's sites our DFT code warned that a state with a gap or unpaired electrons might lie lower, which wasn't pursued. Band edges are the bulk crystal's in the same functional, placed in the cell by the potential at its atoms. For the lower density, only each region's lowest site, and any undistorted rival of a distorted one, were relaxed again by r²SCAN in a wider cell, with spin where they had it and values on 3×3. The meshes leave a change of under about 0.03 eV between the densities unresolved. A site has spin only where a moment is given. Nothing has spin–orbit coupling.", "check_against_measurements": "This method failed its check against measurements: r²SCAN missed 14 segregation and partition energies at silicides and germanides by 0.46 eV (root mean square), against 0.28 eV for guessing zero, though nearly all of those rest on one study each and about half weren't at equilibrium. Its shifts at the lowest site missed 22 measured changes in the effective barrier, mostly at unknown densities of dopant, by 0.26 eV, against 0.29 eV for guessing no change, and had the right sign for only 11 of the 15 that were 0.1 eV or more. No measurement tested the segregation energy from the semiconductor's interior, which site is lowest, the barriers themselves, or any value in HSE06 or at the lower density.", "numerical_checks": "In 24 cases at contacts, r²SCAN single points in VASP came within 0.08 eV of our DFT code's for one segregation energy each and any shift, and a finer k-mesh moved those by up to 0.04 eV. A longer search found no lower site for that energy but for a form of Se in Si that only a dense sheet can take. A slab thinner by a fifth moved four dopants' energies at one contact by up to 0.07 eV from the semiconductor's interior and 0.13 eV from the metal's.", "limits": "This is one ordered interface at 0 K, with one dopant atom in each cell. It has no steps, dislocations, vacancies, clusters or second phases, which can dominate a real sample, and nothing tests whether so much of the dopant would dissolve.", "interface": "Calculated figures here are r²SCAN's, unless another method is named. C54-TiSi₂ (space group Fddd, with a = 8.23, b = 4.78 and c = 8.52 Å before straining) is laid with its (010) face on Si(001), and its [1 0 0] direction along the semiconductor's [3 1 0]. The semiconductor has r²SCAN's own lattice, and the contact is strained to fit it, by +4.6% along that direction and +1.0% across it. That leaves it under a mean tension of 5.6 GPa, which a relaxed film lacks. That stress lowers a dopant's energy inside the contact by about 0.17 eV for each 5 Å³ that it adds, and does the opposite for one that shrinks the crystal. This orientation was picked because it fits a small cell, and needn't be the one in which a real film grows. The Si ends in a plane of 5 Si, with 1 bond between those atoms. The next plane has 1 Ti, and the one over it 4 Si and 2 Ti. The bonds from the semiconductor to the contact, up to 1.2 times the sum of the covalent radii, are 18 Si–Ti of 2.52 to 3.15 Å and 6 Si–Si of 2.41 to 2.45 Å. The slab has 29 Å of the semiconductor under 17 Å of the contact. The contact's far face is held on the strained crystal's sites, and is bare. The clean slab is calculated without spin, though r²SCAN would give that face moments of up to 0.5 μB an atom. Hydrogen closes every bond of the semiconductor's far face. The learned potential PET-MAD searched over where each crystal ends and how the two lie, with single atoms of Ti and Si added or removed, and r²SCAN relaxed 10 of its lowest structures. The lowest of those was taken. Short anneals with that potential then found no lower arrangement of the same atoms. The search may have missed a lower structure, and kept only abrupt ones, so any mixing or further reaction of the two crystals is left out. The structure wasn't compared with a measured one.", "definitions": "The segregation energy is that of the cell with Bi on the lowest site found at the interface, less that with it on the lowest found in one side's interior, both in place of Si. It is negative where the dopant prefers the interface, which reaches from about 3.4 Å under the boundary to 4.2 Å over it. The boundary is the height at which Si, below, meets C54-TiSi₂. The energies in sites count from that lowest site at the interface. Every cell is neutral and has one dopant, so in an interior too the dopants form a sheet. Its carriers can pass to the other side, 1 to 2 nm away, so that reference isn't a bulk crystal's at a set Fermi level. The shift is the doped cell's barrier for electrons less the clean cell's, from the electrostatic potential at the deep atoms of each side, so that it includes any band bending in the first 1 to 2 nm. The barrier for holes changes by as much the other way. A barrier lies between the Fermi level and a band edge of bulk Si, and is negative where the Fermi level is in that band. Bi was also tried in place of Ti or as an interstitial, with DFT only where the potential put that near the lowest. Sites that replace different atoms are compared at the chemical potentials that the crystals Si and TiSi₂ set.", "warnings": ["In r²SCAN the fit leaves C54-TiSi₂ under a mean tension of 5.6 GPa, which can move a misfitting dopant's energy there by tenths of an eV from a relaxed film's.", "Some of these results are doubtful; see the notes after them."], "dopant_density_in_1e14_per_cm2": 1.35, "segregation_energy_eV": {"from the interior of Si": {"r2SCAN": -1.14, "HSE06": -1.29}, "from the interior of C54-TiSi₂": {"r2SCAN": -1.17, "HSE06": -1.22}}, "electron_barrier_shift_eV": {"r2SCAN": -0.09, "HSE06": -0.1}, "lowest_site_at_the_interface": {"relaxed_in": "r2SCAN", "place": "the second atomic layer of Si", "sort": "in place of Si", "height_over_the_boundary_A": -1.3, "neighbours": "4 Si at 2.66 to 2.89 Å and 1 Ti at 3.04 Å", "replaces_atom": 109, "largest_move_of_another_atom_A": 0.7}, "partition_energy_eV": {"inside C54-TiSi₂ less inside Si": {"r2SCAN": 0.03, "HSE06": -0.07}}, "barriers_eV": {"r2SCAN": {"clean": {"for electrons": 0.27, "for holes": 0.51}, "doped": {"for electrons": 0.18, "for holes": 0.6}}, "HSE06": {"clean": {"for electrons": 0.38, "for holes": 0.77}, "doped": {"for electrons": 0.28, "for holes": 0.87}}}, "at_a_lower_density_in_r2SCAN": {"dopant_density_in_1e14_per_cm2": 0.67, "segregation_energy_eV": {"from the interior of Si": -1.1, "from the interior of C54-TiSi₂": -1.13}, "electron_barrier_shift_eV": -0.03, "neighbours_at_the_interface": "4 Si at 2.66 to 2.85 Å and 1 Ti at 2.99 Å"}, "sites": [{"relaxed_in": "r2SCAN", "place": "the interior of Si", "sort": "in place of Si", "height_over_the_boundary_A": -15.0, "neighbours": "4 Si at 2.64 Å", "replaces_atom": 53, "counts_as_the_interface": false, "energy_eV": {"r2SCAN": 1.14, "HSE06": 1.29}, "raises_the_upper_ends_levels_against_the_lowers_by_eV": {"r2SCAN": 0.33}}, {"relaxed_in": "r2SCAN", "place": "the seventh atomic layer of Si", "sort": "in place of Si", "height_over_the_boundary_A": -8.2, "neighbours": "4 Si at 2.64 Å", "replaces_atom": 94, "counts_as_the_interface": false, "energy_eV": {"r2SCAN": 1.02}, "raises_the_upper_ends_levels_against_the_lowers_by_eV": {"r2SCAN": 0.29}}, {"relaxed_in": "r2SCAN", "place": "the third atomic layer of Si", "sort": "in place of Si", "height_over_the_boundary_A": -2.8, "neighbours": "3 Si at 2.63 to 2.80 Å and 1 Ti at 2.86 Å", "replaces_atom": 108, "largest_move_of_another_atom_A": 1.0, "counts_as_the_interface": true, "energy_eV": {"r2SCAN": 0.22, "HSE06": 0.21}, "electron_barrier_shift_eV": {"r2SCAN": -0.07, "HSE06": -0.08}}, {"relaxed_in": "r2SCAN", "place": "the second atomic layer of Si", "sort": "in place of Si", "height_over_the_boundary_A": -1.3, "neighbours": "4 Si at 2.66 to 2.89 Å and 1 Ti at 3.04 Å", "replaces_atom": 109, "largest_move_of_another_atom_A": 0.7, "counts_as_the_interface": true, "energy_eV": {"r2SCAN": 0.0, "HSE06": 0.0}, "electron_barrier_shift_eV": {"r2SCAN": -0.09, "HSE06": -0.1}}, {"relaxed_in": "r2SCAN", "place": "the first atomic layer of Si", "sort": "in place of Si", "height_over_the_boundary_A": -0.3, "neighbours": "3 Si at 2.67 to 2.93 Å and 3 Ti at 2.93 to 3.08 Å", "replaces_atom": 120, "largest_move_of_another_atom_A": 0.7, "counts_as_the_interface": true, "energy_eV": {"r2SCAN": 0.36}, "electron_barrier_shift_eV": {"r2SCAN": 0.01}}, {"relaxed_in": "r2SCAN", "place": "the first atomic layer of Si", "sort": "in place of Si", "height_over_the_boundary_A": -0.3, "neighbours": "4 Si at 2.58 to 3.13 Å and 3 Ti at 2.84 to 3.19 Å", "replaces_atom": 115, "counts_as_the_interface": true, "energy_eV": {"r2SCAN": 0.41}, "electron_barrier_shift_eV": {"r2SCAN": -0.09}}, {"relaxed_in": "r2SCAN", "place": "the second atomic layer of C54-TiSi₂", "sort": "in place of Si", "height_over_the_boundary_A": 0.9, "neighbours": "3 Si at 2.70 to 2.90 Å and 3 Ti at 2.84 to 3.00 Å", "replaces_atom": 139, "moved_off_that_site_A": 0.4, "counts_as_the_interface": true, "energy_eV": {"r2SCAN": 0.28}, "electron_barrier_shift_eV": {"r2SCAN": 0.01}}, {"relaxed_in": "r2SCAN", "place": "the interior of C54-TiSi₂", "sort": "in place of Si", "height_over_the_boundary_A": 7.2, "neighbours": "5 Ti at 2.67 to 2.95 Å and 3 Si at 2.74 to 2.93 Å", "replaces_atom": 180, "counts_as_the_interface": false, "energy_eV": {"r2SCAN": 1.28}}, {"relaxed_in": "r2SCAN", "place": "the interior of C54-TiSi₂", "sort": "in place of Si", "height_over_the_boundary_A": 9.6, "neighbours": "5 Ti at 2.69 to 2.95 Å and 3 Si at 2.77 to 2.93 Å", "replaces_atom": 159, "counts_as_the_interface": false, "energy_eV": {"r2SCAN": 1.17, "HSE06": 1.22}}], "change_in_an_electrons_potential_energy": {"about": "In r²SCAN, with the dopant on that lowest site: the median over the other atoms in slices of 4 Å, against the deep atoms of Si.", "height_over_the_boundary_A": [-29, -26, -22, -18, -14, -10, -6, -2, 2, 6, 10, 14, 17], "eV": [0.0, 0.0, 0.0, 0.0, 0.0, 0.0, -0.01, 0.01, 0.1, 0.09, 0.09, 0.08, 0.08]}, "structures": {"about": "Cartesian positions in Å, both relaxed in r²SCAN. The doped one has the lowest site at the interface, and began from PET-MAD's relaxed structure. Atoms count from 1.", "cell": [[3.8496, 7.6993, 0.0], [-7.6993, 3.8496, 0.0], [0.0, 0.0, 59.586]], "boundary_z": 36.43, "held_atoms": [1, 2, 9, 10, 17, 18, 25, 26, 33, 34, 41, 42, 43, 44, 45, 46, 47, 48, 49, 50, 173, 174, 175, 176, 177, 178, 200, 201, 202, 203, 204, 205], "clean": ["Si -3.531 3.839 7.873", "Si -3.879 5.763 9.159", "Si -1.948 1.913 10.519", "Si -1.911 3.838 11.879", "Si -3.836 11.537 13.239", "Si 0.011 1.913 14.600", "Si -1.914 9.612 15.961", "Si -5.763 3.837 17.322", "Si -3.531 7.689 7.875", "Si -3.879 9.614 9.160", "Si -1.949 5.763 10.519", "Si -1.911 7.688 11.878", "Si 0.014 3.838 13.239", "Si 0.011 5.762 14.600", "Si -5.763 5.762 15.961", "Si -5.763 7.687 17.322", "Si -7.380 3.839 7.875", "Si -0.028 1.913 9.161", "Si -1.948 9.613 10.519", "Si -5.760 3.838 11.879", "Si 0.014 7.687 13.239", "Si 0.011 9.612 14.600", "Si 1.936 5.762 15.961", "Si 1.936 7.686 17.322", "Si 0.321 3.838 7.875", "Si -0.029 5.763 9.159", "Si -5.798 5.763 10.520", "Si -5.761 7.688 11.879", "Si -3.836 3.838 13.240", "Si -3.839 5.763 14.600", "Si -1.914 1.912 15.961", "Si -1.913 3.837 17.321", "Si 0.317 7.688 7.872", "Si -0.027 9.613 9.159", "Si 1.900 5.764 10.519", "Si 1.938 7.688 11.879", "Si -3.836 7.688 13.239", "Si -3.838 9.612 14.600", "Si -1.914 5.762 15.961", "Si -1.913 7.687 17.322", "H -2.058 3.840 7.670", "H -4.098 3.837 6.500", "H -4.095 7.688 6.501", "H -2.058 7.689 7.674", "H -5.907 3.838 7.671", "H 3.602 7.690 6.502", "H -0.246 3.837 6.502", "H 1.794 3.838 7.672", "H 1.790 7.686 7.668", "H -0.251 7.690 6.500", "Si 0.012 7.686 18.684", "Si 0.012 9.612 20.044", "Si 1.936 5.760 21.405", "Si 1.936 7.684 22.766", "Si -3.835 7.686 24.127", "Si -3.837 9.610 25.489", "Si -1.905 5.751 26.850", "Si -1.908 7.671 28.208", "Si 0.021 3.839 29.586", "Si -3.837 3.837 18.683", "Si -3.837 5.761 20.044", "Si -1.913 1.911 21.406", "Si -1.912 3.836 22.767", "Si -3.840 11.534 24.127", "Si 0.008 1.909 25.487", "Si -1.916 9.605 26.854", "Si -5.755 3.841 28.201", "Si 0.012 7.683 29.579", "Si -3.838 7.686 18.683", "Si -3.838 9.611 20.044", "Si -1.913 5.761 21.406", "Si -1.911 7.687 22.766", "Si 0.015 3.834 24.127", "Si 0.018 5.758 25.489", "Si -5.761 5.760 26.838", "Si -5.768 7.680 28.202", "Si -3.844 3.828 29.583", "Si -3.838 11.536 18.683", "Si 0.012 1.912 20.044", "Si -1.912 9.611 21.405", "Si -5.764 3.837 22.766", "Si 0.012 7.685 24.130", "Si 0.008 9.612 25.489", "Si 1.941 5.765 26.854", "Si 1.934 7.698 28.210", "Si -3.843 7.651 29.551", "Si 0.011 3.836 18.683", "Si 0.012 5.761 20.044", "Si -5.762 5.761 21.404", "Si -5.760 7.684 22.766", "Si -3.839 3.836 24.126", "Si -3.831 5.761 25.487", "Si -1.919 1.918 26.850", "Si -1.911 3.834 28.227", "Si -7.679 3.871 29.552", "Si 0.011 5.763 30.950", "Si -5.757 5.755 32.384", "Si -5.655 7.774 33.661", "Si -3.944 3.662 35.020", "Si -4.582 5.644 36.228", "Si 0.014 9.603 30.949", "Si 1.999 5.780 32.226", "Si 2.007 7.657 33.621", "Si -3.801 7.712 35.158", "Si -3.839 9.612 36.748", "Si -3.857 5.744 30.957", "Si -1.898 1.907 32.310", "Si -1.922 3.835 33.662", "Si 3.833 7.658 35.160", "Si 0.685 2.072 36.230", "Si -3.834 9.611 30.833", "Si -1.931 5.760 32.307", "Si -1.978 7.708 33.617", "Si 0.112 4.029 34.951", "Si -0.353 5.997 36.362", "Si 0.034 1.926 30.965", "Si -1.970 9.592 32.232", "Si -5.851 3.742 33.677", "Si 0.014 7.683 34.804", "Si 0.394 9.356 36.374", "Ti -2.752 6.849 37.665", "Ti -5.762 5.777 38.760", "Si 1.625 6.012 37.725", "Si -0.051 3.373 38.125", "Si -2.544 2.439 38.929", "Si -1.269 5.300 38.936", "Ti -4.808 2.893 40.024", "Ti -3.836 9.631 41.186", "Si -0.351 2.052 40.127", "Si 2.253 7.442 40.070", "Si -0.561 6.504 41.273", "Si 0.587 8.920 41.274", "Ti -2.869 6.760 42.425", "Si 1.619 6.043 42.448", "Si 0.325 3.584 42.434", "Ti -1.080 0.867 37.678", "Ti 0.019 7.718 38.804", "Si -3.754 4.366 38.090", "Si -1.603 9.394 37.723", "Si -4.512 8.205 38.916", "Si -3.165 11.054 38.918", "Ti 0.992 4.835 40.039", "Ti -1.911 3.861 41.201", "Si -2.228 7.977 40.060", "Si -3.476 5.657 40.122", "Si -6.337 4.548 41.267", "Si -5.185 7.016 41.266", "Ti -0.953 0.960 42.428", "Si -4.145 4.136 42.434", "Si -1.593 9.377 42.445", "Ti -1.884 3.823 36.472", "Ti -5.761 5.784 43.600", "Si -2.524 2.618 43.611", "Si -1.297 5.104 43.611", "Ti -4.798 2.901 44.789", "Ti -3.836 9.634 45.983", "Si -0.323 2.212 44.799", "Si 2.271 7.431 44.808", "Si -0.603 6.457 45.992", "Si 0.631 8.962 45.993", "Ti -2.872 6.744 47.177", "Ti -5.760 5.784 48.353", "Si 1.600 6.068 47.183", "Si 0.354 3.576 47.178", "Si -2.526 2.635 48.361", "Si -1.295 5.084 48.361", "Ti -4.799 2.898 49.555", "Ti -3.835 9.633 50.735", "Si -0.326 2.189 49.562", "Si 2.277 7.450 49.563", "Si -0.602 6.476 50.767", "Si 0.631 8.942 50.768", "Ti -2.873 6.745 51.897", "Ti -5.760 5.783 53.086", "Si 1.596 6.060 51.897", "Si 0.357 3.582 51.898", "Si -2.529 2.619 53.086", "Si -1.290 5.097 53.085", "Ti 0.013 7.712 43.602", "Si -4.449 8.388 43.618", "Si -3.224 10.879 43.618", "Ti 0.976 4.818 44.790", "Ti -1.911 3.860 45.987", "Si -2.244 7.988 44.808", "Si -3.498 5.507 44.798", "Si -6.380 4.536 45.990", "Si -5.141 7.033 45.989", "Ti -0.950 0.975 47.177", "Ti 0.014 7.709 48.352", "Si -4.176 4.143 47.178", "Si -1.573 9.350 47.183", "Si -4.449 8.405 48.363", "Si -3.222 10.862 48.363", "Ti 0.977 4.819 49.555", "Ti -1.911 3.859 50.736", "Si -2.249 7.967 49.563", "Si -3.495 5.529 49.562", "Si -6.375 4.555 50.769", "Si -5.145 7.012 50.770", "Ti -0.948 0.971 51.897", "Ti 0.014 7.708 53.086", "Si -4.179 4.135 51.897", "Si -1.568 9.356 51.898", "Si -4.454 8.393 53.086", "Si -3.215 10.872 53.085"], "doped": ["Si -3.531 3.839 7.694", "Si -3.879 5.763 8.981", "Si -1.949 1.901 10.342", "Si -1.914 3.823 11.702", "Si -3.840 11.512 13.064", "Si 0.005 1.885 14.425", "Si -1.920 9.574 15.788", "Si -5.771 3.797 17.150", "Si -3.531 7.689 7.697", "Si -3.879 9.614 8.982", "Si -1.950 5.750 10.341", "Si -1.914 7.672 11.701", "Si 0.010 3.813 13.064", "Si 0.005 5.735 14.425", "Si -5.770 5.725 15.787", "Si -5.771 7.646 17.149", "Si -7.380 3.839 7.696", "Si -0.028 1.913 8.982", "Si -1.949 9.601 10.341", "Si -5.764 3.822 11.702", "Si 0.009 7.663 13.064", "Si 0.005 9.584 14.426", "Si 1.929 5.725 15.787", "Si 1.928 7.646 17.150", "Si 0.321 3.838 7.697", "Si -0.029 5.763 8.980", "Si -5.799 5.750 10.342", "Si -5.764 7.673 11.702", "Si -3.840 3.813 13.064", "Si -3.844 5.735 14.425", "Si -1.920 1.875 15.787", "Si -1.921 3.797 17.149", "Si 0.317 7.688 7.694", "Si -0.027 9.613 8.980", "Si 1.899 5.751 10.342", "Si 1.935 7.673 11.703", "Si -3.840 7.663 13.063", "Si -3.844 9.584 14.426", "Si -1.920 5.725 15.787", "Si -1.921 7.647 17.150", "H -2.058 3.840 7.492", "H -4.098 3.837 6.322", "H -4.095 7.688 6.323", "H -2.058 7.689 7.496", "H -5.907 3.838 7.493", "H 3.602 7.690 6.324", "H -0.246 3.837 6.324", "H 1.794 3.838 7.493", "H 1.790 7.686 7.489", "H -0.251 7.690 6.321", "Si 0.003 7.637 18.512", "Si 0.002 9.559 19.874", "Si 1.925 5.698 21.237", "Si 1.922 7.620 22.599", "Si -3.848 7.611 23.959", "Si -3.851 9.531 25.323", "Si -1.921 5.663 26.686", "Si -1.918 7.586 28.042", "Si -0.010 3.718 29.409", "Si -3.847 3.787 18.511", "Si -3.849 5.708 19.873", "Si -1.924 1.849 21.237", "Si -1.926 3.772 22.598", "Si -3.853 11.460 23.961", "Si -0.010 1.833 25.321", "Si -1.931 9.524 26.689", "Si -5.780 3.760 28.038", "Si -0.001 7.570 29.418", "Si -3.847 7.637 18.512", "Si -3.849 9.558 19.874", "Si -1.925 5.699 21.234", "Si -1.925 7.620 22.596", "Si -0.001 3.761 23.959", "Si 0.002 5.680 25.325", "Si -5.779 5.678 26.672", "Si -5.783 7.590 28.044", "Si -3.872 3.741 29.416", "Si -3.847 11.486 18.512", "Si 0.001 1.859 19.874", "Si -1.924 9.549 21.236", "Si -5.777 3.772 22.598", "Si -0.004 7.609 23.961", "Si -0.011 9.534 25.319", "Si 1.927 5.674 26.690", "Si 1.919 7.601 28.049", "Si -3.848 7.566 29.389", "Si 0.003 3.787 18.511", "Si 0.001 5.708 19.874", "Si -5.774 5.699 21.235", "Si -5.774 7.619 22.598", "Si -3.852 3.762 23.958", "Si -3.847 5.683 25.321", "Si -1.941 1.823 26.681", "Si -1.940 3.734 28.054", "Si -7.698 3.778 29.403", "Si -0.035 5.625 30.773", "Si -5.751 5.669 32.220", "Si -5.664 7.660 33.540", "Si -3.940 3.575 35.042", "Si -4.724 5.531 36.154", "Si -0.007 9.503 30.765", "Si 1.949 5.615 32.031", "Si 1.791 7.528 33.319", "Si -3.802 7.437 35.036", "Si -3.836 9.077 36.784", "Si -3.860 5.659 30.794", "Si -1.942 1.842 32.152", "Si -1.941 3.732 33.590", "Bi 3.759 7.404 35.104", "Si 0.595 2.225 36.336", "Si -3.845 9.519 30.687", "Si -1.952 5.635 32.176", "Si -1.992 7.579 33.496", "Si 0.091 4.030 34.783", "Si -0.362 5.949 36.323", "Si 0.012 1.827 30.826", "Si -1.966 9.460 32.079", "Si -5.675 3.640 33.456", "Si -0.033 7.614 34.728", "Si 0.405 9.267 36.330", "Ti -2.737 6.790 37.607", "Ti -5.740 5.806 38.737", "Si 1.715 6.052 37.694", "Si 0.458 3.926 37.904", "Si -2.471 2.560 38.934", "Si -1.262 5.227 38.977", "Ti -4.811 2.929 39.971", "Ti -3.816 9.663 41.168", "Si -0.289 2.234 40.033", "Si 2.280 7.512 40.080", "Si -0.550 6.533 41.276", "Si 0.616 8.983 41.255", "Ti -2.857 6.792 42.419", "Si 1.645 6.107 42.453", "Si 0.333 3.621 42.448", "Ti -1.130 0.954 37.673", "Ti 0.070 7.784 38.798", "Si -3.728 4.383 38.003", "Si -1.625 9.357 37.689", "Si -4.440 8.123 39.002", "Si -3.183 11.111 38.851", "Ti 1.049 4.913 40.084", "Ti -1.905 3.903 41.221", "Si -2.173 8.007 40.050", "Si -3.489 5.641 40.115", "Si -6.359 4.586 41.216", "Si -5.181 7.022 41.288", "Ti -0.933 1.024 42.413", "Si -4.164 4.153 42.424", "Si -1.583 9.413 42.433", "Ti -1.734 3.714 36.486", "Ti -5.758 5.811 43.594", "Si -2.520 2.654 43.609", "Si -1.285 5.149 43.619", "Ti -4.795 2.931 44.780", "Ti -3.835 9.663 45.978", "Si -0.317 2.248 44.798", "Si 2.280 7.468 44.801", "Si -0.600 6.488 45.986", "Si 0.634 8.990 45.990", "Ti -2.869 6.767 47.174", "Ti -5.760 5.805 48.349", "Si 1.600 6.090 47.178", "Si 0.360 3.601 47.170", "Si -2.524 2.656 48.357", "Si -1.293 5.105 48.357", "Ti -4.797 2.908 49.554", "Ti -3.835 9.647 50.733", "Si -0.323 2.207 49.562", "Si 2.278 7.463 49.557", "Si -0.600 6.488 50.765", "Si 0.633 8.955 50.769", "Ti -2.873 6.745 51.897", "Ti -5.760 5.783 53.086", "Si 1.596 6.060 51.897", "Si 0.357 3.582 51.898", "Si -2.529 2.619 53.086", "Si -1.290 5.097 53.085", "Ti 0.020 7.755 43.599", "Si -4.441 8.418 43.609", "Si -3.220 10.921 43.605", "Ti 0.989 4.854 44.793", "Ti -1.911 3.888 45.986", "Si -2.243 8.016 44.797", "Si -3.494 5.537 44.788", "Si -6.376 4.561 45.984", "Si -5.136 7.059 45.984", "Ti -0.944 0.999 47.174", "Ti 0.013 7.734 48.350", "Si -4.174 4.168 47.176", "Si -1.573 9.371 47.175", "Si -4.448 8.426 48.358", "Si -3.219 10.883 48.359", "Ti 0.980 4.832 49.555", "Ti -1.909 3.875 50.734", "Si -2.248 7.981 49.562", "Si -3.496 5.541 49.559", "Si -6.373 4.564 50.766", "Si -5.143 7.024 50.771", "Ti -0.948 0.971 51.897", "Ti 0.014 7.708 53.086", "Si -4.179 4.135 51.897", "Si -1.568 9.356 51.898", "Si -4.454 8.393 53.086", "Si -3.215 10.872 53.085"]}, "notes_on_the_results": {"warnings": ["In r²SCAN a site about halfway to the interior of Si differs from the like site there by −0.12 eV, so that reference depends on its depth or its neighbours."]}, "run_times": ["r²SCAN relaxation in our DFT code, 35 runs (205 atoms): 268 to 895 s each on 16 vCPUs (AMD EPYC).", "search of the dopant's sites with the learned potential PET-MAD (205 atoms): 1,252 s on 16 vCPUs (AMD EPYC).", "r²SCAN single point in our DFT code, 20 runs (205 atoms): 86 to 672 s each on 16 vCPUs (AMD EPYC).", "run in our DFT code that needed a larger machine, 3 runs (205 atoms): 553 to 681 s each on 16 vCPUs (AMD EPYC).", "r²SCAN single point in our DFT code, 8 runs (205 to 410 atoms): 261 to 627 s each on 32 vCPUs (AMD EPYC).", "HSE06 single point in our DFT code, 10 runs (205 atoms): 203 to 538 s each on 32 vCPUs (AMD EPYC).", "r²SCAN relaxation in our DFT code, 5 runs (410 atoms): 339 to 623 s each on 32 vCPUs (AMD EPYC).", "r²SCAN band edges of a bulk crystal in our DFT code, 2 runs (2 atoms): 5 s each on 16 vCPUs (AMD EPYC).", "HSE06 band edges of a bulk crystal in our DFT code (2 atoms): 7 s on 16 vCPUs (AMD EPYC)."]}